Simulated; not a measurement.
{"guest": "P", "face": "Al(111)", "about": "P on the face and between the atoms under it. That bears on whether it gathers at the face of a growing film of Al, or is buried in it.", "coverage": "1 P atom in the cell, or 2.0 on each nm²", "method": "Plane-wave PAW DFT in VASP 6.6.1, with its usual datasets at 450 eV. rev-vdW-DF2 made the structures, from the proposals of the learned potential PET-MAD. RPBE, BEEF-vdW and r²SCAN+rVV10 are single points on those, with all lengths scaled to each one's own lattice. The face is an ideal one, in a small cell with no other defect, and energies are electronic unless they say otherwise. The slab is Al42, 11.7 Å thick with its lowest 14 atoms held, in a cell of 0.49 nm² by 25.2 Å. Its k-mesh is 3×3 for structures and 7×7 for energies, which are extrapolated from a Gaussian smearing of 0.2 eV, and have a dipole correction. The slab's runs have no spin, and each state was tested for a magnet from one start in rev-vdW-DF2. Against rev-vdW-DF2's, lengths are +0.6% in RPBE, -0.4% in BEEF-vdW, -1.3% in r²SCAN+rVV10. A depth is measured from the surface that a ball of radius 4 Å traces as it rolls over the film's nuclei. An atom is on the face where that is negative, shallow down to 2.15 Å, and deep from there to 4.3 Å.", "search": "PET-MAD relaxed 55 starts of the atom, on the face and under it, and found 6 minima that leave the other atoms on their sites. DFT relaxed the lowest few of each zone, and also started in up to three shallow holes where PET-MAD has no minimum. A zone's state is the lowest that ended there. Any structure in which whole planes of the film had slid was set aside, even if lower, since these values are for the unfaulted film. PET-MAD then tried 96 bands between near minima, and 48 pushes of the atom. A top is the highest saddle that DFT converged on the lowest route that was found between two states, and was followed down on both sides. A route may begin at any site on the face whose depth is less than −0.8 Å, since moves along the face are taken to be easier. A lower state or route may exist, and a hop this near the face needn't have the bulk's barrier. Last, as a test, each buried state with a film atom over 0.6 Å off its clean site was shaken at random, by about 0.08 Å an atom, and relaxed again. One such shake can miss an unstable state.", "known_errors": ["Our check against measurements, mostly quoted ones, had only lone atoms in pure metals, with no halogen and only two on a lattice site. It added the interstitials' zero-point energies. For the deepest H's energy against the enthalpy of solution in the bulk, in 14 cases (H), rev-vdW-DF2 was off by a mean 0.11 eV (24% of their mean size), and by 21% in the changes between them, which met our mark. The first figure is 42% in RPBE, 52% in BEEF-vdW and 23% in r²SCAN+rVV10. For the face's state against the deepest, beside the enthalpy of segregation, in 15 cases (C, S, Si and H), rev-vdW-DF2 was off by a mean 0.29 eV (23% of their mean size), and by 56% in the changes between them, which missed our mark. The first figure is 25% in RPBE, 25% in BEEF-vdW and 30% in r²SCAN+rVV10. Those on a lattice site were off by 0.70 eV (50%) and 0.75 eV (79%), against measurements that we had marked beforehand as weak.", "For the barriers against measured ones, most of which are of diffusion in the bulk and were set beside the inner hop's, in 15 cases (C, H, N and O), rev-vdW-DF2 was off by a mean 0.24 eV (18% of their mean size), and by 34% in the changes between them, which missed our mark. The first figure is 17% in RPBE, 19% in BEEF-vdW and 19% in r²SCAN+rVV10.", "In random samples, the differences between a case's states and tops moved by a mean 0.01 eV (1% of their mean size) and at most 0.10 eV, in 174 cases, with two more k-points each way in rev-vdW-DF2. Lone atoms' formation energies then moved by a mean 0.01 eV (1% of their mean size) and at most 0.14 eV, in 171 cases. The Bader charges' grid wasn't tested.", "Our DFT code, a second code with its own datasets, differed on the energies between states and tops by a mean 0.02 eV (1% of their mean size) and at most 0.14 eV, in 122 cases, and in r²SCAN+rVV10 by a mean 0.02 eV (1% of their mean size) and at most 0.15 eV, in 122 cases. It didn't repeat the formation energies.", "On lattice sites, a larger slab moved those differences in rev-vdW-DF2 by a mean 0.11 eV (13% of their mean size) and at most 0.53 eV, in 18 cases, and the formation energies by a mean 0.09 eV (5% of their mean size) and at most 0.59 eV, in 20 cases.", "Between the atoms, a larger slab moved those differences in rev-vdW-DF2 by a mean 0.08 eV (4% of their mean size) and at most 0.37 eV, in 9 cases, and the formation energies by a mean 0.05 eV (4% of their mean size) and at most 0.20 eV, in 9 cases.", "With three times the starts, on the same potential, 1 of 119 states and 1 of 15 tops were new or over 0.05 eV lower."], "states": {"on the face": {"formation_energy_eV": {"from": "PH3 less 3/2 H2, in the gas", "rev-vdW-DF2": -1.01, "RPBE": -0.69, "BEEF-vdW": -0.97, "r²SCAN+rVV10": -0.94, "range": "0.32 eV, 35% of their mean size", "signs": "agree"}, "in_rev-vdW-DF2": {"depth_Å": -1.97, "height_over_the_clean_face's_outermost_atoms_Å": 1.61, "nearest_neighbours_Å": {"Al": [2.36, 2.36, 2.36]}, "bader_charge_e": -1.73, "largest_move_of_a_film_atom_Å": 0.13, "strain_energy_of_the_film_without_its_guests_on_the_structures_mesh_eV": 0.13, "wavenumbers_cm-1": "218 227 301", "it_and_its_neighbours_Å": "P 0.00 0.00 1.61; Al -1.73 0.35 0.04; Al 0.56 -1.67 0.03; Al 1.16 1.32 0.04"}}, "shallow": "No minimum was found that leaves the other atoms on their sites. DFT's starts there ended 2 with one of the film's atoms moved by over 1.5 Å. The lowest structure at that depth, with one of the film's atoms moved by over 1.5 Å, lies +0.97 eV from the state on the face, in rev-vdW-DF2 on the structures' mesh.", "deep": {"formation_energy_eV": {"from": "PH3 less 3/2 H2, in the gas", "rev-vdW-DF2": 0.89, "RPBE": 1.53, "BEEF-vdW": 1.34, "r²SCAN+rVV10": 1.66, "range": "0.77 eV, 57% of their mean size", "signs": "agree"}, "energy_over_that_on_the_face_eV": {"rev-vdW-DF2": 1.9, "RPBE": 2.22, "BEEF-vdW": 2.31, "r²SCAN+rVV10": 2.59, "range": "0.69 eV, 31% of their mean size", "signs": "agree"}, "in_rev-vdW-DF2": {"depth_Å": 3.33, "height_over_the_clean_face's_outermost_atoms_Å": -3.05, "nearest_neighbours_Å": {"Al": [2.32, 2.41, 2.46, 2.46, 2.52, 2.82]}, "bader_charge_e": -2.38, "largest_move_of_a_film_atom_Å": 1.43, "strain_energy_of_the_film_without_its_guests_on_the_structures_mesh_eV": 1.74, "wavenumbers_cm-1": "190 199 328", "it_and_its_neighbours_Å": "P 0.00 0.00 -3.05; Al 0.25 -1.43 -1.24; Al 1.34 0.74 -4.92; Al 0.65 2.21 -2.19; Al -1.65 -0.31 -4.85; Al -2.10 1.19 -2.31; Al 0.63 -2.20 -4.70"}}}, "barriers": {"from the face to the deep state": "Unknown, which doesn't show that it's high. The search hadn't ended after 170 DFT calculations."}, "doubts": ["Some of these results are doubtful; see the notes after them."], "notes_on_the_results": {"doubts": ["The deep state has one of the film's atoms 1.4 Å off its site, so its energy includes that rearrangement.", "The deep state isn't the lowest that was found. A structure with one of the film's atoms moved by over 1.5 Å lies 0.25 eV lower, in rev-vdW-DF2 on the structures' mesh, and such structures weren't sought for themselves."]}, "run_times": ["rev-vdW-DF2 single points on a crystal at several volumes in VASP (1 atoms): 364 s on 16 vCPUs (AMD EPYC).", "RPBE single points on a crystal at several volumes in VASP (1 atoms): 19 s on 16 vCPUs (AMD EPYC).", "BEEF-vdW single points on a crystal at several volumes in VASP (1 atoms): 347 s on 16 vCPUs (AMD EPYC).", "r²SCAN+rVV10 single points on a crystal at several volumes in VASP (1 atoms): 100 s on 16 vCPUs (AMD EPYC).", "a search with the learned potential PET-MAD, 4 runs (42 to 43 atoms): 40 to 2,750 s each on 16 vCPUs (AMD EPYC, Intel Xeon).", "rev-vdW-DF2 relaxation of a slab in VASP, with the learned potential PET-MAD choosing the steps, 12 runs (42 to 43 atoms): 210 to 819 s each on 16 vCPUs (AMD EPYC, Intel Xeon).", "rev-vdW-DF2 single point on a slab in VASP, with Bader's charges by critic2, 3 runs (42 to 43 atoms): 332 to 492 s each on 16 vCPUs (AMD EPYC, Intel Xeon).", "RPBE, BEEF-vdW and r²SCAN+rVV10 single points on a slab in VASP, 3 runs (42 to 43 atoms): 1,180 to 2,555 s each on 16 vCPUs (AMD EPYC).", "rev-vdW-DF2 test for spin in VASP (42 atoms): 405 s on 16 vCPUs (AMD EPYC).", "rev-vdW-DF2 test for spin, force constants of a guest, and single point without it in VASP, 2 runs (43 atoms): 575 to 801 s each on 16 vCPUs (AMD EPYC, Intel Xeon).", "rev-vdW-DF2 search for a saddle in VASP, with the learned potential PET-MAD choosing the steps, 4 runs (43 atoms): 391 to 755 s each on 16 vCPUs (AMD EPYC, Intel Xeon).", "rev-vdW-DF2 band between two minima in VASP, with the learned potential PET-MAD choosing the steps, 3 runs (43 atoms): 416 to 4,525 s each on 32 vCPUs (AMD EPYC).", "rev-vdW-DF2 relaxations from a saddle's two sides in VASP, with the learned potential PET-MAD choosing the steps (43 atoms): 961 s on 16 vCPUs (Intel Xeon).", "rev-vdW-DF2 relaxation of a molecule, and its single points in four functionals, in VASP, 2 runs (2 to 4 atoms): 132 to 197 s each on 16 vCPUs (AMD EPYC)."]}